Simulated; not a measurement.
{"formula": "Sr3BCNCl2", "space_group": "Pnma", "property": "elastic stiffness", "method": {"name": "r²SCAN, from the stresses under strains of about 1% with the atoms relaxed, at 0 K", "program": "dft", "known_error": "In our tests of r²SCAN on semiconductors and insulators without moments, the bulk modulus was typically 6% from the measured one (167 crystals), and the shear modulus 4%, mostly too high (57)."}, "notes": ["The constants are the independent ones, in Voigt's notation, with x along a and y in the plane of a and b.", "The first three moduli are a polycrystal's, as Hill's means of Reuss's and Voigt's bounds, and they give the sound speeds and the Debye temperature. The hydrostatic bulk modulus is a single crystal's, in the limit of zero pressure. The minimum conductivity is Cahill's estimate of what vibrations alone would carry in the same solid fully disordered, at high temperature, and isn't the crystal's.", "An elastically stable crystal can still have unstable vibrations.", "The remaining notes are on the crystal's structure and ground state.", "The gap in r²SCAN is typically 20 to 30% too narrow, by our tests."], "caution": "Some of these results are doubtful; see the notes after them.", "structure": {"cell": {"a": 14.617, "b": 4.073, "c": 11.674}, "sites": [["Sr", "4c", 0.1111, 0.25, 0.1325], ["Sr", "4c", 0.3241, 0.25, 0.3016], ["Sr", "4c", 0.3573, 0.25, 0.9381], ["B", "4c", 0.2557, 0.25, 0.6089], ["C", "4c", 0.2849, 0.25, 0.7265], ["N", "4c", 0.2426, 0.25, 0.4935], ["Cl", "4c", -0.0028, 0.25, 0.3603], ["Cl", "4c", 0.0435, 0.25, 0.8915]], "relaxed_in": "r²SCAN", "starting_structure": "a calculated one from the Materials Project"}, "values": {"bulk_modulus_GPa": 49.3, "shear_modulus_GPa": 13.7, "young_modulus_GPa": 37.6, "poisson_ratio": 0.37, "elastically_stable": true, "elastic_constants_GPa": {"C11": 70.7, "C12": 25.5, "C13": 34.4, "C22": 95.5, "C23": 28.6, "C33": 108, "C44": 1.5, "C55": 16.4, "C66": 27.5}, "density_g_per_cm3": 3.54, "hydrostatic_bulk_modulus_GPa": 48.5, "bulk_modulus_bounds_GPa": [48.5, 50.1], "shear_modulus_bounds_GPa": [6.0, 21.5], "universal_anisotropy_index": 13, "bulk_over_shear_modulus": 3.6, "young_moduli_along_x_y_z_GPa": [56.7, 83.4, 88.1], "linear_compressibilities_along_x_y_z_per_TPa": [9.6, 6.57, 4.47], "longitudinal_sound_speed_km_per_s": 4.37, "transverse_sound_speed_km_per_s": 1.97, "mean_sound_speed_km_per_s": 2.22, "debye_temperature_K": 237, "minimum_lattice_thermal_conductivity_W_per_m_K": 0.59}, "ground_state": {"method": "r²SCAN", "program": "dft", "energy_above_hull_meV_per_atom": 0, "magnetic_order": "none"}, "notes_on_the_results": {"notes": ["The crystal is so anisotropic that its polycrystal's shear modulus, and what follows from that, is only a rough guide.", "Its softest strain costs so little that a small error could make it unstable, so the shear modulus, and all that follows from that, is rough."]}, "run_times": {"this_property": ["r²SCAN relaxation in a fixed cell for the elastic constants, 7 runs (32 atoms, 32 k-points): from 24 s (4 steps) to 56 s (7 steps) on 16 vCPUs (AMD EPYC), summing to 4.7 min."]}}